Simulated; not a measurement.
{"step": "Rh(EtCp)(cod)* + O* → Rh(cyclo[CCH2CH2CHCHCH2CH2CH])(EtCp)* + OH*", "abbreviations": {"EtCp": "ethylcyclopentadienyl, C7H9", "cod": "1,5-cyclooctadiene, C8H12"}, "face": "Rh(100)", "about": "Part of a network of reactions for the thermal atomic layer deposition of Rh on itself. The slab was cut from the crystal at rev-vdW-DF2's lattice (a = 3.811 Å), and is 7.6 Å thick, with its lowest 60% of atoms held. In rev-vdW-DF2 its surface energy is 14% above that of the lowest face that was tried, (111). In rev-vdW-DF2's tests of this slab with Cl, CO and an adatom, a finer k-mesh than the energies' moved an energy of adsorption by up to 0.01 eV (0.6%), a wider cell (where the site was the same) by 0.007 eV (0.4%), and more held layers by 0.02 eV (1.1%), where the percentages are of those energies' mean size.", "method": "Plane-wave PAW DFT in our DFT code. rev-vdW-DF2 made the structures and vibrations, from starts that learned potentials proposed, and r²SCAN+rVV10, optB88-vdW and RPBE are single points on those structures. optB88-vdW is close kin to rev-vdW-DF2, so their agreement shows little, and RPBE has no dispersion, so it binds large fragments too weakly. A star marks what is adsorbed. Each fragment is alone in its cell on a clean face, where a film that grows is crowded and rough. Energies are electronic, with no zero-point energy unless they say so. The slab is Rh125, with its lowest 75 atoms held, in a cell of 1.82 nm² by 30 Å, with a dipole correction. Its k-mesh is 2×2 shifted for structures and 3×3 shifted for energies, which are extrapolated from a Gaussian smearing of 0.2 eV. Each energy had a search for lower electronic states. rev-vdW-DF2's also tested for a magnet, and the other methods have spin only where it found one. Wavenumbers are with the slab held still, so by the reduced mass the stretch of a bond to one of its atoms is too low, by up to about half where that atom is much the lighter. Reactants and products are each at their lowest found, and apart, from runs that aren't among those timed here. For a metal complex that any cycle doses, a whole silane, H2, O2, O3 and N2O, that is only among the forms in which it lands from the gas. Atoms count as bonded within 1.22 times the sum of their covalent radii plus 0.1 Å, and hollows of different stacking aren't told apart.", "search": "The learned potential PET-MAD began 18 scans and 40 guesses with the bonds half made, and refined the lowest, which it also tried at 24 other places. Another learned potential climbed from 32 copies of the lowest tops. DFT tried 3 of the lowest paths, and a lower one may exist. Moves between sites and conformers are taken to be faster than the step. One calculator jumped between all these structures, which is the likely cause of any warning on its trajectory's energy.", "known_errors": ["Against 15 barriers of small molecules on Ru, Rh, Ir and NiAl, derived from measurements (three are those of functionals that match molecular beams, one of them RPBE), the mean absolute error was 0.41 eV (46% of the mean size) in rev-vdW-DF2, 0.50 (55%) in r²SCAN+rVV10, 0.35 (39%) in optB88-vdW and 0.16 (18%) in RPBE. On average rev-vdW-DF2 put the 7 from the gas 0.56 eV (77%) too low, the 5 splittings on the surface 0.29 eV (31%) too low and the 3 recombinations 0.28 eV (22%) too high. In rev-vdW-DF2, 29 differences between them of over 0.2 eV (0.87 on average) were 58% off, and 86% had the right sign. So rev-vdW-DF2 missed our pass mark (0.2 eV and 25%, with differences under 50% off and 85% right in sign). RPBE met it. Trends between faces are barely tested. No measured case had a halogen, a precursor or a large ligand, or was on Mo or a silicide.", "In all 26 whole reactions that were checked against tabulated enthalpies (of metal halides, carbonyls and RuO₄), all four methods put the way from the gaseous precursor to the film too far uphill, by a mean 1.6 to 1.9 eV a molecule (47% to 57% of the mean size). Their spread doesn't show this error, and how it's shared among the steps is unknown.", "A random 162 steps were searched again on PET-MAD alone, about three times as hard and from another seed. In rev-vdW-DF2 its top was over 0.1 eV lower (about 14% of a typical barrier) in 24, and that much higher in 11. Only 10 of the lower ones were converged saddles that lead to the products, and those were at most 0.5 eV lower.", "As a test of the program alone, VASP made r²SCAN+rVV10 single points on the same structures for 1099 steps of smaller fragments without spin. Its barriers differed from our DFT code's by a mean 0.004 eV (0.6% of their mean size), and by at most 0.03."], "outcome": "The top is a saddle that was converged on DFT's forces, with a negative curvature along its mode. DFT relaxations from its two sides gave the structures before and after it. Those could stop at 0.05 eV/Å, so either may be a shelf and no true minimum.", "top_above_the_reactants_eV": {"rev-vdW-DF2": 1.18, "r²SCAN+rVV10": 1.3, "optB88-vdW": 1.07, "RPBE": 1.23, "range": "0.23 eV, 19% of their mean size (0.23 eV without RPBE)"}, "reaction_energy_eV": {"rev-vdW-DF2": -2.18, "r²SCAN+rVV10": -2.49, "optB88-vdW": -2.06, "RPBE": -1.02, "range": "1.47 eV, 76% of their mean size (0.43 eV without RPBE)", "signs": "agree"}, "rates": {"about": "By transition-state theory, at kT/h over the highest in free energy of the top and the two sides, with no tunnelling, diffusion or count of equivalent paths. Where two fragments meet, a constant is per site, and is to be multiplied by both coverages. The adsorbate's atoms vibrate harmonically on a rigid slab, with imaginary modes and those under 50 cm⁻¹ raised to that, which understates the entropy of what is loosely bound.", "°C": [200, 300, 400], "forward": {"rev-vdW-DF2_zero_point_change_to_the_top_eV": -0.11, "rev-vdW-DF2_prefactor_over_the_top_at_300_°C_per_s": "2.4e+12", "log10_rate_constant_per_s": {"rev-vdW-DF2": [1.0, 3.0, 4.4], "r²SCAN+rVV10": [-0.4, 1.8, 3.4], "optB88-vdW": [2.1, 3.9, 5.2], "RPBE": [0.4, 2.5, 3.9], "range": [2.5, 2.1, 1.8], "range_without_RPBE": [2.5, 2.1, 1.8]}}, "backward": {"rev-vdW-DF2_zero_point_change_to_the_top_eV": -0.03, "rev-vdW-DF2_prefactor_over_the_top_at_300_°C_per_s": "2.3e+13", "log10_rate_constant_per_s": {"rev-vdW-DF2": [-22.0, -15.8, -11.5], "r²SCAN+rVV10": [-26.7, -19.7, -14.8], "optB88-vdW": [-19.6, -13.9, -9.8], "RPBE": [-10.2, -6.1, -3.2], "range": [16.5, 13.6, 11.6], "range_without_RPBE": [7.1, 5.8, 5.0]}}}, "in_rev-vdW-DF2": {"apart": {"Rh(EtCp)(cod)*": "C to 1 Rh (×4)", "O*": "O to 4 Rh", "Rh(cyclo[CCH2CH2CHCHCH2CH2CH])(EtCp)*": "Rh to 4 Rh; C to 1 Rh (×7); H to 1 Rh", "OH*": "O to 2 Rh"}, "along_the_path": {"before": {"eV_against_the_top_on_the_structures_mesh": -0.5, "parting_C18–H19_Å": 1.11, "forming_H19–O38_Å": 2.27, "bonded": "C to 1 Rh; O to 2 Rh"}, "top": {"eV_against_the_top_on_the_structures_mesh": 0.0, "parting_C18–H19_Å": 1.38, "forming_H19–O38_Å": 1.27, "bonded": "C to 1 Rh; H to 1 Rh; O to 2 Rh"}, "after": {"eV_against_the_top_on_the_structures_mesh": -1.17, "parting_C18–H19_Å": 3.32, "forming_H19–O38_Å": 0.98, "bonded": "Rh to 2 Rh; C to 2 Rh (×2); H to 1 Rh; C to 1 Rh; O to 2 Rh"}}, "at_the_top": {"bonds_to_the_slab_Å": {"C18–Rh(s)": [2.17], "H37–Rh(s)": [1.98], "O38–Rh(s)": [1.98, 2.0]}, "own_bonds_Å": {"C2–C6": 1.53, "Rh1–C9": 2.35, "C6–C9": 1.5, "Rh1–C10": 2.25, "C9–C10": 1.44, "Rh1–C12": 2.25, "C10–C12": 1.43, "Rh1–C14": 2.21, "C12–C14": 1.42, "Rh1–C16": 2.26, "C9–C16": 1.42, "C14–C16": 1.45, "Rh1–C18": 2.25, "C18–H19": 1.38, "Rh1–C20": 2.1, "C18–C20": 1.45, "C20–C22": 1.52, "C22–C25": 1.54, "Rh1–C28": 2.16, "C25–C28": 1.52, "Rh1–C30": 2.14, "C28–C30": 1.42, "C30–C32": 1.51, "C18–C35": 1.52, "C32–C35": 1.54}, "bader_charge_e": -0.38, "bader_charges_e": {"Rh1": 0.54, "C2": 0.03, "C6": 0.07, "C9": -0.04, "C10": -0.12, "C12": -0.07, "C14": -0.09, "C16": -0.1, "C18": -0.35, "C20": -0.1, "C22": 0.05, "C25": 0.05, "C28": -0.08, "C30": -0.08, "C32": 0.05, "C35": 0.03, "O38": -0.87}, "work_function_eV": {"clean": 5.37, "with_it": 4.19}, "d_band_centre_of_the_bonded_atoms_when_clean_eV": -1.69, "largest_move_of_a_slab_atom_Å": 0.12, "wavenumbers_cm-1": "1370i 25 31 34 45 68 80 89 119 120 147 154 177 188 214 232 253 264 300 316 320 335 344 366 367 407 414 461 467 504 532 559 566 571 636 670 684 758 777 782 802 812 817 823 829 842 849 864 881 884 892 909 950 962 966 973 994 998 1026 1039 1040 1047 1053 1072 1135 1149 1163 1178 1182 1199 1209 1211 1240 1261 1264 1290 1291 1302 1318 1329 1332 1344 1354 1354 1369 1372 1385 1412 1412 1440 1441 1450 1456 1466 2464 2677 2819 2830 2893 2906 2934 2939 2953 2957 2961 2986 2992 2997 3016 3018 3039 3126 3136 3147", "structure_Å": "Rh1 0.00 0.00 3.98; C2 3.29 2.26 3.93; H3 3.38 2.35 5.02; H4 4.08 2.86 3.47; H5 2.32 2.68 3.62; C6 3.40 0.80 3.47; H7 4.38 0.39 3.76; H8 3.37 0.76 2.36; C9 2.35 -0.12 4.02; C10 1.76 -1.24 3.33; H11 1.97 -1.51 2.28; C12 0.98 -2.01 4.24; H13 0.45 -2.93 4.02; C14 0.97 -1.30 5.48; H15 0.45 -1.60 6.38; C16 1.81 -0.13 5.33; H17 2.01 0.59 6.11; C18 -1.16 0.84 2.24; H19 0.12 1.27 1.96; C20 -1.56 -0.48 2.66; H21 -1.15 -1.35 2.08; C22 -2.89 -0.78 3.34; H23 -2.90 -1.85 3.59; H24 -3.73 -0.62 2.63; C25 -3.05 0.07 4.61; H26 -3.61 0.99 4.40; H27 -3.65 -0.48 5.34; C28 -1.70 0.42 5.24; H29 -1.50 -0.06 6.20; C30 -0.99 1.62 4.98; H31 -0.32 1.98 5.77; C32 -1.43 2.67 4.00; H33 -0.57 3.33 3.79; H34 -2.21 3.31 4.44; C35 -1.93 2.08 2.67; H36 -3.01 1.91 2.64; H37 -1.77 2.92 1.92; O38 1.20 1.75 1.48; Rh(s) -1.36 0.47 0.11; Rh(s) -1.38 3.17 0.00; Rh(s) 1.36 0.38 0.04; Rh(s) 1.33 3.17 0.11"}}, "notes": ["Rh(EtCp)(cod)* is taken as it lands from the gas, with no full bond from its Rh to the slab. A form with one may be much lower, and may be the one in which it lands on another face.", "Whatever has over nine atoms other than H is in a wider cell than the rest. Each energy is taken against its own cell's clean slab."], "doubts": ["Some of these results are doubtful; see the notes after them."], "notes_on_the_results": {"doubts": ["Rh(cyclo[CCH2CH2CHCHCH2CH2CH])(EtCp)* has a ring that lies on the slab, and holds its Rh by only one carbon, so it's well on the way to splitting."]}, "run_times": ["a search for a fragment's poses with the learned potential PET-MAD (162 atoms): 2,110 s on 16 vCPUs (AMD EPYC).", "a search for a step's saddles with the learned potential PET-MAD (163 atoms): 4,320 s on 16 vCPUs (AMD EPYC).", "rev-vdW-DF2 search for a saddle and its ends in our DFT code, with the learned potential PET-MAD choosing the steps, 2 runs (163 atoms): 2,685 to 6,735 s each on 16 vCPUs (AMD EPYC, Intel Xeon).", "rev-vdW-DF2 relaxation of a slab in our DFT code (125 atoms): 209 s on 16 vCPUs (Intel Xeon).", "a run of our DFT code that needed more memory, 2 runs (125 to 163 atoms): 242 to 249 s each on 16 vCPUs (AMD EPYC).", "rev-vdW-DF2 single point on a slab in our DFT code, with a search for lower electronic states, 2 runs (125 to 163 atoms): 551 to 1,079 s each on 32 vCPUs (AMD EPYC, Intel Xeon).", "r²SCAN+rVV10 single point on a slab in our DFT code, with a search for lower electronic states, 2 runs (125 to 163 atoms): 738 to 852 s each on 16 vCPUs (AMD EPYC, Intel Xeon).", "optB88-vdW single point on a slab in our DFT code, with a search for lower electronic states, 2 runs (125 to 163 atoms): 173 to 506 s each on 16 vCPUs (AMD EPYC, Intel Xeon).", "RPBE single point on a slab in our DFT code, with a search for lower electronic states, 2 runs (125 to 163 atoms): 144 to 224 s each on 16 vCPUs (AMD EPYC).", "rev-vdW-DF2 single point on a slab in our DFT code, with a search for lower electronic states (125 atoms): 90 s on 16 vCPUs (AMD EPYC).", "searches for saddles and their ends with a learned potential, and not DFT (163 atoms): 38 s on one shared H100.", "rev-vdW-DF2 force constants of an adsorbate by finite differences in our DFT code, 7 runs (163 atoms): 1,783 to 6,076 s each on 16 vCPUs (AMD EPYC, Intel Xeon)."]}